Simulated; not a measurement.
{"formula": "BaCaMgBi2", "space_group": "Cmc2_1", "property": "piezoelectric response", "method": {"name": "r²SCAN+rVV10, from the Berry phases and stresses of strained cells, the Born charges and the vibrations at Γ, at 0 K, with the response to a field in r²SCAN", "program": "dft", "known_error": "In our tests of r²SCAN on three crystals like wurtzite, d₃₃ was 2 to 20% from the measured one, and a soft crystal's coefficients, or those whose electrons' and atoms' parts largely cancel, can be much further off."}, "notes": ["The coefficients are the independent ones of one domain, in Voigt's notation, with x along a and y in the plane of a and b. e is for a held strain, and d for a free crystal. Both change sign in the inverted crystal.", "The remaining notes are on the crystal's structure and ground state.", "Without spin–orbit coupling, the gap in r²SCAN+rVV10 of a compound of Pb, Bi or Po can be far wider than the real one, as it is in PbTe and Bi₂Te₃.", "With spin–orbit coupling a gap in r²SCAN+rVV10 is usually too narrow, so it needn't be nearer the real one than the gap without."], "caution": "Some of these results are doubtful; see the notes after them.", "values": {"largest_longitudinal_e_C_per_m2": 0.29, "largest_longitudinal_d_pC_per_N": 7.9, "largest_shear_d_pC_per_N": 13.3, "size_of_hydrostatic_d_pC_per_N": 1.4, "largest_longitudinal_g_mV_m_per_N": 46.9, "largest_thickness_coupling_k2_percent": 1.0, "largest_shear_thickness_coupling_k2_percent": 2.1, "largest_clamped_film_e31f_C_per_m2": 0.46, "largest_harvesting_figure_GPa": 1.2, "e_C_per_m2": {"e15": 0.1, "e24": 0.21, "e31": -0.06, "e32": 0.42, "e33": -0.18}, "d_pC_per_N": {"d15": 4.2, "d24": 13.3, "d31": -3.5, "d32": 9.1, "d33": -4.2}, "elastic_constants_GPa": {"C11": 76.1, "C12": 31.2, "C13": 18.8, "C22": 63.3, "C23": 12.5, "C33": 54.3, "C44": 16.0, "C55": 23.9, "C66": 36.0}}, "structure": {"cell": {"a": 4.859, "b": 18.966, "c": 7.509}, "sites": [["Ba", "4a", 0, 0.1978, 0], ["Ca", "4a", 0, 0.0195, 0.2917], ["Mg", "4a", 0, 0.4067, 0.1185], ["Bi", "4a", 0, 0.1655, 0.5151], ["Bi", "4a", 0, 0.4406, 0.5102]], "relaxed_in": "r²SCAN+rVV10", "starting_structure": "a calculated one from the Open Quantum Materials Database"}, "ground_state": {"method": "r²SCAN+rVV10", "program": "dft", "energy_above_hull_meV_per_atom": 0, "magnetic_order": "none"}, "notes_on_the_results": {"notes": ["The longitudinal e is largest in size along (x, y, z) = (0.00, 0.85, 0.52), at +0.29 C/m². Of that, +0.04 comes from the electrons with the atoms held, and +0.25 from the atoms' shifts, to which the vibration at 94 cm⁻¹ (70% Ba and 29% Bi, by kinetic energy) gives +0.16.", "A plate's most nearly longitudinal thickness vibration has a coupling k² of up to 1.0%, with the plate's normal along (x, y, z) = (0.00, 0.82, 0.57). Along it, the static permittivity with the cell held is 18.7, and the stiffness against stretching is 54 GPa. A shear thickness vibration's k² is up to 2.1%, with the normal along (x, y, z) = (0.00, 0.49, 0.87). Its motion is along (x, y, z) = (0.00, 0.89, −0.45), with an e of 0.28 C/m² in size and a stiffness at zero field of 21.2 GPa. The static permittivity along that normal is 19.0.", "In a film that its substrate holds in the plane, the transverse coefficient e₃₁,f, which is the charge on its faces for a stretch in the plane, is up to 0.46 C/m² in size, with the film's normal along c. With that normal, e₃₁,f is +0.46 C/m² for a stretch along (x, y, z) = (0.00, 1.00, 0.00), against 0.00 for one across that. Of the +0.46, +0.05 comes from the electrons with the atoms held, and +0.41 from the atoms' shifts. The harvesting figure e₃₁,f²/ε is up to 1.2 GPa, with the normal along c, where the film's relative permittivity is 19.3.", "In size, the largest longitudinal d is 7.9 pC/N, along (x, y, z) = (0.00, 0.85, 0.53). The largest voltage coefficient g of a plate with electrodes on its faces, which is d over the free crystal's permittivity, both along its normal, is 46.9 mV m/N, along (x, y, z) = (0.00, 0.85, 0.53). The largest shear coefficient of any cut is 13.3 pC/N in size, with the field along (x, y, z) = (0.00, 0.50, 0.87), and the shear in a plane that contains the field. The hydrostatic coefficient, which is the polarisation that an equal pressure on all sides gives, is 1.4 pC/N in size. For a field along the polar axis, in whichever sense gives the larger result, the least of the three principal strain coefficients is −4.2 pC/N.", "Spin–orbit coupling closes the gap in r²SCAN+rVV10, so these values, which leave it out, may be far off."]}, "run_times": {"this_property": ["r²SCAN+rVV10 finite-difference Γ-point phonons with their ground state (10 atoms, 144 k-points): 3.1 min on 16 vCPUs (AMD EPYC).", "r²SCAN DFPT permittivity and Born charges with their ground state (10 atoms, 144 k-points, 864-point k-mesh for the density and further k-points of its own for the field's response): 3.0 min on 16 vCPUs (AMD EPYC).", "r²SCAN+rVV10 single point with Berry-phase polarisation, 7 runs (10 atoms, 600 k-points): 29 to 60 s each on 16 vCPUs (AMD EPYC), summing to 5.2 min.", "Together these used 3.0 vCPU-hours."]}}